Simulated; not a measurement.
{"film": "amorphous InGaZnO₄ of low density (5.53 g/cm³)", "defect": "one added H", "method": "Plane-wave PAW DFT in VASP 6.6.1, with the potentials In_d, Ga_d_GW, Zn, O and H, at 450 eV, in a periodic amorphous cell of about 72 metal atoms, made self-consistent at the one k-point (¼, ¼, ¼). Each run begins with a rough one in PBEsol, which in a charged cell gives a BRMIX warning, as it starts from neutral atoms. Every run is a single point at a structure that r²SCAN relaxed in our DFT code, in a cell that a learned potential had quenched. A defect's structure is a minimum from a search about one site. It needn't be the lowest there, nor its charge the stable one. The cell has one defect for about 100 O, and a uniform background cancels any charge. Its O are matched to the perfect film's by the least movement, which also names any vacant site, and a distance from the defect is from the nearest of that site and its H. The O K edge is the absorption of X-rays by one O's 1s electron, in the dipole approximation, as the mean of three polarisations. The cell is made self-consistent, without spin, with a whole 1s electron or half of one taken from that O and from the cell, in the meta-GGA r²SCAN or LAK. With that density held, the empty levels are found at four special k-points. A line's energy is its level, plus the cost in total energy of the whole hole in the same functional, plus one constant for each method, which puts crystalline ZnO's highest peak at 537.6 eV, the median of seven published spectra, which span 1.1 eV. Lines are Gaussians, 1 eV wide at half height, and there are no vibrations or excitations of a second electron. Everything is for 528 to 548 eV. The edge is where the cross-section first reaches 0.25 Mb, the mean energy is weighted by it, and a peak is a maximum that stands out by 3% of the highest. An initial-state shift is the depth of r²SCAN's 1s level with no hole, less the mean in the perfect cell. For that, the levels of the half of the atoms that lie furthest from the defect are aligned with the perfect cell's. The O is the hydroxyl's, or at a vacancy the one within 4 Å whose level the vacancy changes most, up or down. It's compared with the O at the same site of the perfect film. A film's spectrum would be the mean over all its O. The initial-state shifts aren't corrected for the charged defect's periodic images or background. In, Ga and Zn count as bonded to O within 2.65, 2.35 and 2.5 Å, and to H within 2.45, 2.2 and 2.25, and H to O within 1.3.", "film's_making": "The film is modelled by 8 cubic, periodic and stoichiometric cells of 168 atoms, with no surface and no hydrogen of their own. A learned potential cooled each from a melt, at 10 K/ps from 1,900 to 700 K, in a swollen box that it then released, which left it less dense, with wider voids. r²SCAN relaxed the cells to zero pressure, though a cube keeps a shear stress of about 1 GPa, and aged them: it put a vacancy (neutral, and +2) or a proton at each O, or a hydride beside each metal atom, relaxed, undid that and relaxed again, and kept any form that was over 0.04 eV lower with no O–O or metal–metal bond. A wider search can still find lower ones. A sputtered or ALD film isn't made so, and its structure may differ.", "known_errors": "At three sites in r²SCAN with a whole hole, a 3×3×3 mesh in place of the four k-points changed the cross-section by 1% on average, and moved the edge and peaks by at most 0.1 eV, though a faint peak can come or go. No larger cell was tried, and no second code has repeated a spectrum.", "lab_check": "Six measured peaks of crystalline β-Ga₂O₃, In₂O₃ and Mg(OH)₂ were compared with our nearest ones. On the scale that we had fixed beforehand, from the highest peaks of ZnO and MgO, r²SCAN's with a whole hole were 1.0 eV off on average, or 30% of the peaks' spacing, which misses our bar of 15%. That matched different peaks of MgO, so after seeing the spectra we set the scale here on ZnO alone. On it the miss is 0.5 eV (15%) with a whole hole in either functional, which is no fresh test. Half a hole does as well on the oxides, but gives no separate first peak in the hydroxide. The heights weren't checked, and we found no measured spectrum of a film like these or of a defect.", "series": "O K edges: added H atoms in amorphous InGaZnO₄ of low density (5.53 g/cm³)", "cell": {"name": "cell 8, site 85", "atoms_with_no_defect": "In24 Ga24 Zn24 O96", "side_Å": 13.19, "film's_density_g/cm³": 5.53}, "charge": "+1", "hydrogen_is": "a hydroxyl", "atoms_within_4_Å_of_the_defect_or_described_below,_by_their_numbers_in_this_cell,_xyz_in_Å": "H 168: 0.00 0.00 0.00; O 85: 0.37 -0.14 -0.90; O 137: -1.16 0.17 1.75; In 15: -0.18 -2.23 -1.26; In 21: -0.31 1.59 -2.08; O 125: -1.50 2.28 -0.15; O 136: -2.07 -1.77 -0.26; Zn 57: 2.57 0.37 -1.04; Ga 41: -2.70 -0.70 1.16; Ga 28: -0.33 -1.16 2.80; O 131: 1.82 2.08 -1.50; O 72: 1.65 -2.74 -0.25; O 119: 1.52 -1.28 2.53; In 5: -0.86 2.37 2.13; O 117: 3.24 -0.03 0.72; O 164: 0.79 1.53 3.20; O 128: -2.57 1.12 -2.35; Zn 69: 2.92 -1.98 1.00; In 16: 2.63 1.00 2.39; O 162: -1.10 -2.74 2.26; Ga 44: -3.20 1.88 -0.72; O 150: -1.59 -1.65 -3.03; O 80: -3.82 0.25 -0.01; In 12: -3.31 -0.97 -1.94; Zn 56: 1.84 3.52 -0.06; O 153: 0.42 0.83 -3.88", "about_this_form": ["A wider search in r²SCAN has since found a lower form at this site and charge."], "O": "atom 85", "is": "a hydroxyl's O", "neighbours_(and_how_many_O_each_metal_has)": "In at 2.19 Å (6 O), In at 2.20 Å (6 O), Zn at 2.27 Å (4 O); H at 0.981 Å", "from_the_defect_Å": 0.98, "in_the_perfect_film": "Zn at 1.96 Å (4 O), In at 2.05 Å (6 O), In at 2.07 Å (6 O)", "moved_from_there_Å": 0.31, "initial-state_shift_in_r²SCAN_eV": 1.3, "of_which_the_change_from_the_perfect_film_eV": 1.81, "absorption_in_the_perfect_film": {"cross-section_in_Mb_at_every_0.5_eV_from_528_eV": {"r²SCAN, whole hole": "0.00 0.00 0.00 0.00 0.01 0.05 0.15 0.34 0.55 0.74 0.90 0.96 0.93 0.79 0.64 0.55 0.48 0.44 0.47 0.60 0.76 0.74 0.62 0.60 0.64 0.67 0.60 0.48 0.37 0.32 0.30 0.28 0.27 0.29 0.31 0.33 0.33 0.34 0.37 0.40 0.42", "r²SCAN, half a hole": "0.00 0.00 0.00 0.01 0.04 0.10 0.21 0.33 0.45 0.66 0.92 1.09 1.08 0.90 0.77 0.66 0.56 0.51 0.56 0.76 0.88 0.79 0.71 0.74 0.82 0.86 0.79 0.62 0.49 0.42 0.38 0.34 0.34 0.34 0.35 0.36 0.36 0.38 0.42 0.44 0.45", "LAK, whole hole": "0.00 0.00 0.00 0.00 0.02 0.06 0.17 0.36 0.57 0.78 0.94 1.00 0.94 0.75 0.60 0.52 0.47 0.43 0.47 0.61 0.74 0.68 0.57 0.56 0.60 0.63 0.56 0.45 0.36 0.31 0.28 0.26 0.26 0.29 0.31 0.33 0.33 0.34 0.37 0.40 0.42"}, "peaks_in_eV_(and_Mb)": {"r²SCAN, whole hole": "533.6 (0.96), 538.2 (0.78), 540.4 (0.67)", "r²SCAN, half a hole": "533.7 (1.12), 538.0 (0.88), 540.4 (0.87)", "LAK, whole hole": "533.5 (1.00), 538.1 (0.75), 540.4 (0.63)"}, "edge_eV": {"r²SCAN, whole hole": 531.29, "r²SCAN, half a hole": 531.15, "LAK, whole hole": 531.24}, "mean_energy_eV": {"r²SCAN, whole hole": 538.3, "r²SCAN, half a hole": 538.44, "LAK, whole hole": 538.21}}, "absorption_with_the_defect": {"cross-section_in_Mb_at_every_0.5_eV_from_528_eV": {"r²SCAN, whole hole": "0.00 0.00 0.00 0.00 0.00 0.00 0.00 0.00 0.00 0.02 0.07 0.21 0.50 0.79 1.01 1.31 1.52 1.39 1.09 0.97 0.83 0.69 0.69 0.75 0.72 0.62 0.56 0.58 0.61 0.59 0.53 0.43 0.32 0.26 0.25 0.25 0.26 0.28 0.31 0.31 0.30", "r²SCAN, half a hole": "0.00 0.00 0.00 0.00 0.00 0.00 0.00 0.00 0.01 0.04 0.11 0.24 0.39 0.58 0.83 1.01 1.07 1.01 0.94 0.98 0.92 0.85 0.91 1.21 1.20 0.92 0.82 0.84 0.84 0.85 0.76 0.56 0.40 0.35 0.34 0.33 0.33 0.34 0.34 0.33 0.33", "LAK, whole hole": "0.00 0.00 0.00 0.00 0.00 0.00 0.00 0.00 0.00 0.02 0.07 0.20 0.48 0.80 1.09 1.42 1.58 1.38 1.05 0.93 0.82 0.67 0.63 0.65 0.66 0.59 0.54 0.56 0.59 0.57 0.54 0.45 0.33 0.27 0.26 0.26 0.25 0.27 0.30 0.32 0.31"}, "peaks_in_eV_(and_Mb)": {"r²SCAN, whole hole": "536.0 (1.52), 539.6 (0.76), 542.0 (0.61)", "r²SCAN, half a hole": "536.0 (1.07), 539.7 (1.27)", "LAK, whole hole": "535.9 (1.58), 542.0 (0.59)"}, "edge_eV": {"r²SCAN, whole hole": 533.58, "r²SCAN, half a hole": 533.54, "LAK, whole hole": 533.62}, "mean_energy_eV": {"r²SCAN, whole hole": 539.0, "r²SCAN, half a hole": 539.67, "LAK, whole hole": 538.96}}, "change_from_the_perfect_film_eV": {"edge": {"r²SCAN, whole hole": 2.28, "r²SCAN, half a hole": 2.39, "LAK, whole hole": 2.38}, "mean energy": {"r²SCAN, whole hole": 0.71, "r²SCAN, half a hole": 1.24, "LAK, whole hole": 0.75}}, "run_times": ["r²SCAN ground state, with core levels and field gradients, in VASP, 2 runs (168 to 169 atoms): 633 to 925 s each on 16 vCPUs (AMD EPYC).", "r²SCAN single point with a core hole, and its absorption at that density, in VASP, 2 runs (168 to 169 atoms): 1,503 to 2,303 s each on 16 vCPUs (AMD EPYC, Intel Xeon).", "r²SCAN single point with half a core hole, and its absorption at that density, in VASP, 2 runs (168 to 169 atoms): 1,461 to 1,869 s each on 16 vCPUs (AMD EPYC, Intel Xeon).", "LAK single point with a core hole, and its absorption at that density, in VASP, 2 runs (168 to 169 atoms): 1,730 to 2,682 s each on 16 vCPUs (AMD EPYC, Intel Xeon).", "LAK ground state, with core levels and field gradients, in VASP, 2 runs (168 to 169 atoms): 767 to 1,311 s each on 16 vCPUs (Intel Xeon)."]}